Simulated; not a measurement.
{"series": "recombinative desorption, as the site changes (reaction: H* + H* → H₂(g); crystal: AlAs; face: (110); cover of the other sites: none)", "what_changes": "the site", "about": "These values are gathered from the members' own records, and the series may have further members that aren't given here. A pair of members is compared in the methods that have both. The methods disagree on it if two put it in opposite orders, each by more than any stated margin, and it's otherwise too close to tell if one is within that margin. Signs are counted likewise. A percentage is null where the mean size is within the margin. Agreement between methods doesn't show that they're right.", "quantities": [{"quantity": "the barrier from the lowest earlier minimum on the surface to the saddle, in eV", "methods_and_checks": ["Plane-wave PAW DFT on slabs in VASP 6.6.1, with no zero-point terms. A learned potential proposed the structures, r²SCAN+rVV10 converged them, and any other method is a single point on those. This sort of step missed our check against measurements. Against 6 measured barriers to the desorption of H₂ from Si, Ge and diamond, and of HCl and HBr from Ge, with zero-point terms added and the lowest of our mechanisms for each, r²SCAN+rVV10 was off by 0.33 eV on average (15% of their mean size), and too high in 4. On the same structures the error was 0.34 eV (15%) in HSE06-D3(BJ), 0.43 eV (19%) in rev-vdW-DF2, 0.49 eV (21%) in RPBE. Of 8 differences over 0.3 eV between those cases, r²SCAN+rVV10 had the right sign in 8, and was off by 0.63 eV (39%) on average. Most of the references rest on desorption peaks with an assumed prefactor, and are uncertain by about 15%. The largest misses, on diamond, are each for one mechanism. These checks, and any counts of repeated searches, are from calculations in our DFT code, another code. On our DFT code's structures for 81 cases, VASP's barriers and energies differed from that code's by a mean 0.016 eV in r²SCAN+rVV10 (1.4% of their mean size), by 0.009 eV or less in HSE06-D3(BJ) and RPBE (under 1%), and by 0.031 eV in rev-vdW-DF2 (3%). In the 38 quickest of 64 cases that were repeated whole, r²SCAN+rVV10's values differed by a median 0.013 eV (1%). But three of those searches ended with another path or site, and had values up to fourfold, or 1.5 eV, apart. RPBE has no dispersion term, so can put a state that dispersion binds, as it does a large adsorbed molecule, far too high. The methods' agreement is therefore also counted without it."], "members": [{"member": "at two bonded surface atoms (Al–H and As–H)", "note": "Its own record lists a doubt.", "r²SCAN+rVV10": 1.15, "HSE06-D3(BJ)": 1.24, "rev-vdW-DF2": 1.11, "RPBE": 1.09}, {"member": "at two top atoms that face each other across a trough (Al–H and As–H)", "r²SCAN+rVV10": 0.58, "HSE06-D3(BJ)": 0.66, "rev-vdW-DF2": 0.52, "RPBE": 0.55}], "agreement": {"margin": 0.03, "all methods but RPBE": {"on_each_member's_sign": {"agree": 2, "disagree": 0}, "on_each_pair's_order": {"agree": 1, "disagree": 0}}, "all methods": {"on_each_member's_sign": {"agree": 2, "disagree": 0}, "on_each_pair's_order": {"agree": 1, "disagree": 0}}, "HSE06-D3(BJ) against r²SCAN+rVV10": {"on_each_member's_sign": {"agree": 2, "disagree": 0}, "on_each_pair's_order": {"agree": 1, "disagree": 0}, "mean_difference": 0.085, "mean_absolute_difference_as_percent_of_the_mean_size": 9.8, "mean_absolute_difference_in_changes_between_members_as_percent_of_their_mean_size": 1.8}, "rev-vdW-DF2 against r²SCAN+rVV10": {"on_each_member's_sign": {"agree": 2, "disagree": 0}, "on_each_pair's_order": {"agree": 1, "disagree": 0}, "mean_difference": -0.05, "mean_absolute_difference_as_percent_of_the_mean_size": 5.8, "mean_absolute_difference_in_changes_between_members_as_percent_of_their_mean_size": 3.5}, "RPBE against r²SCAN+rVV10": {"on_each_member's_sign": {"agree": 2, "disagree": 0}, "on_each_pair's_order": {"agree": 1, "disagree": 0}, "mean_difference": -0.045, "mean_absolute_difference_as_percent_of_the_mean_size": 5.2, "mean_absolute_difference_in_changes_between_members_as_percent_of_their_mean_size": 5.3}}}, {"quantity": "the largest rise on the whole way from the reactants to the products, any desorption included, in eV", "methods_and_checks": ["Plane-wave PAW DFT on slabs in VASP 6.6.1, with no zero-point terms. A learned potential proposed the structures, r²SCAN+rVV10 converged them, and any other method is a single point on those. This sort of step missed our check against measurements. Against 6 measured barriers to the desorption of H₂ from Si, Ge and diamond, and of HCl and HBr from Ge, with zero-point terms added and the lowest of our mechanisms for each, r²SCAN+rVV10 was off by 0.33 eV on average (15% of their mean size), and too high in 4. On the same structures the error was 0.34 eV (15%) in HSE06-D3(BJ), 0.43 eV (19%) in rev-vdW-DF2, 0.49 eV (21%) in RPBE. Of 8 differences over 0.3 eV between those cases, r²SCAN+rVV10 had the right sign in 8, and was off by 0.63 eV (39%) on average. Most of the references rest on desorption peaks with an assumed prefactor, and are uncertain by about 15%. The largest misses, on diamond, are each for one mechanism. These checks, and any counts of repeated searches, are from calculations in our DFT code, another code. On our DFT code's structures for 81 cases, VASP's barriers and energies differed from that code's by a mean 0.016 eV in r²SCAN+rVV10 (1.4% of their mean size), by 0.009 eV or less in HSE06-D3(BJ) and RPBE (under 1%), and by 0.031 eV in rev-vdW-DF2 (3%). In the 38 quickest of 64 cases that were repeated whole, r²SCAN+rVV10's values differed by a median 0.013 eV (1%). But three of those searches ended with another path or site, and had values up to fourfold, or 1.5 eV, apart. RPBE has no dispersion term, so can put a state that dispersion binds, as it does a large adsorbed molecule, far too high. The methods' agreement is therefore also counted without it."], "members": [{"member": "at two bonded surface atoms (Al–H and As–H)", "note": "Its own record lists a doubt.", "r²SCAN+rVV10": 1.15, "HSE06-D3(BJ)": 1.24, "rev-vdW-DF2": 1.11, "RPBE": 1.09}, {"member": "at two top atoms that face each other across a trough (Al–H and As–H)", "r²SCAN+rVV10": 0.58, "HSE06-D3(BJ)": 0.66, "rev-vdW-DF2": 0.52, "RPBE": 0.55}], "agreement": {"margin": 0.03, "all methods but RPBE": {"on_each_member's_sign": {"agree": 2, "disagree": 0}, "on_each_pair's_order": {"agree": 1, "disagree": 0}}, "all methods": {"on_each_member's_sign": {"agree": 2, "disagree": 0}, "on_each_pair's_order": {"agree": 1, "disagree": 0}}, "HSE06-D3(BJ) against r²SCAN+rVV10": {"on_each_member's_sign": {"agree": 2, "disagree": 0}, "on_each_pair's_order": {"agree": 1, "disagree": 0}, "mean_difference": 0.085, "mean_absolute_difference_as_percent_of_the_mean_size": 9.8, "mean_absolute_difference_in_changes_between_members_as_percent_of_their_mean_size": 1.8}, "rev-vdW-DF2 against r²SCAN+rVV10": {"on_each_member's_sign": {"agree": 2, "disagree": 0}, "on_each_pair's_order": {"agree": 1, "disagree": 0}, "mean_difference": -0.05, "mean_absolute_difference_as_percent_of_the_mean_size": 5.8, "mean_absolute_difference_in_changes_between_members_as_percent_of_their_mean_size": 3.5}, "RPBE against r²SCAN+rVV10": {"on_each_member's_sign": {"agree": 2, "disagree": 0}, "on_each_pair's_order": {"agree": 1, "disagree": 0}, "mean_difference": -0.045, "mean_absolute_difference_as_percent_of_the_mean_size": 5.2, "mean_absolute_difference_in_changes_between_members_as_percent_of_their_mean_size": 5.3}}}, {"quantity": "the reaction energy, in eV", "methods_and_checks": ["Plane-wave PAW DFT on slabs in VASP 6.6.1, with no zero-point terms. A learned potential proposed the structures, r²SCAN+rVV10 converged them, and any other method is a single point on those. This sort of step missed our check against measurements. Against 6 measured barriers to the desorption of H₂ from Si, Ge and diamond, and of HCl and HBr from Ge, with zero-point terms added and the lowest of our mechanisms for each, r²SCAN+rVV10 was off by 0.33 eV on average (15% of their mean size), and too high in 4. On the same structures the error was 0.34 eV (15%) in HSE06-D3(BJ), 0.43 eV (19%) in rev-vdW-DF2, 0.49 eV (21%) in RPBE. Of 8 differences over 0.3 eV between those cases, r²SCAN+rVV10 had the right sign in 8, and was off by 0.63 eV (39%) on average. Most of the references rest on desorption peaks with an assumed prefactor, and are uncertain by about 15%. The largest misses, on diamond, are each for one mechanism. These checks, and any counts of repeated searches, are from calculations in our DFT code, another code. On our DFT code's structures for 81 cases, VASP's barriers and energies differed from that code's by a mean 0.016 eV in r²SCAN+rVV10 (1.4% of their mean size), by 0.009 eV or less in HSE06-D3(BJ) and RPBE (under 1%), and by 0.031 eV in rev-vdW-DF2 (3%). In the 38 quickest of 64 cases that were repeated whole, r²SCAN+rVV10's values differed by a median 0.013 eV (1%). But three of those searches ended with another path or site, and had values up to fourfold, or 1.5 eV, apart. RPBE has no dispersion term, so can put a state that dispersion binds, as it does a large adsorbed molecule, far too high. The methods' agreement is therefore also counted without it."], "members": [{"member": "at two bonded surface atoms (Al–H and As–H)", "note": "Its own record lists a doubt.", "r²SCAN+rVV10": 0.23, "HSE06-D3(BJ)": 0.29, "rev-vdW-DF2": 0.14, "RPBE": -0.05}, {"member": "at two top atoms that face each other across a trough (Al–H and As–H)", "r²SCAN+rVV10": -0.16, "HSE06-D3(BJ)": -0.12, "rev-vdW-DF2": -0.22, "RPBE": -0.41}], "agreement": {"margin": 0.03, "all methods but RPBE": {"on_each_member's_sign": {"agree": 2, "disagree": 0}, "on_each_pair's_order": {"agree": 1, "disagree": 0}}, "all methods": {"on_each_member's_sign": {"agree": 1, "disagree": 1}, "on_each_pair's_order": {"agree": 1, "disagree": 0}}, "HSE06-D3(BJ) against r²SCAN+rVV10": {"on_each_member's_sign": {"agree": 2, "disagree": 0}, "on_each_pair's_order": {"agree": 1, "disagree": 0}, "mean_difference": 0.05, "mean_absolute_difference_as_percent_of_the_mean_size": 25.6, "mean_absolute_difference_in_changes_between_members_as_percent_of_their_mean_size": 5.1}, "rev-vdW-DF2 against r²SCAN+rVV10": {"on_each_member's_sign": {"agree": 2, "disagree": 0}, "on_each_pair's_order": {"agree": 1, "disagree": 0}, "mean_difference": -0.075, "mean_absolute_difference_as_percent_of_the_mean_size": 38.5, "mean_absolute_difference_in_changes_between_members_as_percent_of_their_mean_size": 7.7}, "RPBE against r²SCAN+rVV10": {"on_each_member's_sign": {"agree": 1, "disagree": 1}, "on_each_pair's_order": {"agree": 1, "disagree": 0}, "mean_difference": -0.265, "mean_absolute_difference_as_percent_of_the_mean_size": 135.9, "mean_absolute_difference_in_changes_between_members_as_percent_of_their_mean_size": 7.7}}}]}